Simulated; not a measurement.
{"material": "amorphous Ta₁O₁.₈₂N₀.₄₅ on InP", "family": "amorphous insulators on silicon, germanium and other cubic channels", "design": {"channel": "InP", "host": "Ta", "guest": null, "share": 0.3, "nitrogen": 0.2}, "what": "one periodic stack of amorphous Ta₁O₁.₈₂N₀.₄₅ and InP(001), with two interfaces", "formula": "In48Ta42N22O84P40", "method": "A stack is periodic, with two abrupt interfaces on InP(001), and has no native oxide, interlayer, hydrogen or fixed charge. Both of the channel's faces end in In. The insulator has just enough extra anions to take the electrons of the faces' cut bonds. The insulator was melted and quenched between the faces by the learned potential PET-MAD, with every mass set to 25 u, under restraints that keep the channel whole, its back bonds free of anions, the anions apart and the film unpolarised. Then r²SCAN relaxed it for up to about eight steps at one k-point, with the channel's inner planes held, and lined up the two sides by the potentials at their atoms. The insulator's edges are medians over 6 cells of the glass alone, which PET-MAD quenched and r²SCAN relaxed. They are from PBE0 with 1/ε∞ of exact exchange, in one snapshot of PET-MAD's zero-point and 300 K vibrations. The channel's edges are HSE06's at r²SCAN's lattice, with the valence edge raised as spin–orbit coupling raises r²SCAN's. The code is our DFT code, but for the channel's lattice and spin–orbit shift and the glass's ε∞, which are VASP's.", "check_against_measurements": {"summary": "This method failed its check, against internal photoemission from one group on 12 channels and photoemission from seven groups on silicon. Between channels, a change in the insulator's conduction edge over the channel's valence edge was 0.68 eV off (root mean square), where 0.5 was allowed and predicting no change gives 0.70. A change of insulator was 0.69 eV off for electrons, against 0.64, and 0.87 for holes, against 0.92. Without silica, both were about twice as far off as predicting no change. Against internal photoemission, the conduction edges of insulators other than silica lay 0.5 eV too low on silicon, on average, and 0.5 eV too high on germanium. Barriers for holes were 0.7 eV too high on average, and Al₂O₃'s and HfO₂'s on silicon 0.9 to 2.3 eV too high. Nine of the alloy channels weren't compared, SiGe among them. The channel's gap, which the barrier for electrons subtracts, is unchecked, as are the density, the permittivity and the bonds.", "properties": {}}, "caveats": ["The potential feels no long-range field, and it sets where the ions near the interface end up, and so the interface's dipole. Melting eight pairs again in r²SCAN moved their mean barriers by up to 0.7 eV, and the standard errors leave that out.", "A stack has a gap if r²SCAN gives it over 0.3 eV at its one k-point. The others are averaged in, and the mean is unsound if they are the majority.", "By our own rule, a cell is partly crystallised if its cations' strongest Bragg peak is over half a perfect crystal's. Glassy ones have 0.15 to 0.4 of it, and some lie between.", "The hybrid's gaps of these glasses can miss those of real films by about 2 eV either way. Silica's is 9.9 eV against a measured 8.9 (Afanas'ev and Stesmans, 2000)."], "this_stack": {"electron_barrier_ev": 1.383, "hole_barrier_ev": 1.463, "r2scan_gap_at_one_k_point_ev": 1.829}, "mean_of_all_stacks": {"electron_barrier_ev": 1.53, "hole_barrier_ev": 1.316, "percent_with_a_gap": 100.0}, "partly_crystallised": false, "strongest_bragg_peak_of_the_cations": 0.282, "mean_atom_of_the_channel_faces": {"bonds_to_insulator_anions": 2.438, "bonds_to_insulator_cations": 0.125, "bonds_along_the_face": 0.0, "share_with_under_four_bonds": 0.062}, "largest_force_left_ev_angstrom": 0.137, "quench_ps": 13.8, "structure_from_learned_potential": {"lattice_angstrom": [[11.81, 0.0, 0.0], [0.0, 11.81, 0.0], [0.0, 0.0, 33.142]], "sites_fractional": [["In", 0.0323, 0.0177, 0.4472], ["In", 0.286, 0.2782, 0.4514], ["In", 0.9888, 0.4853, 0.4513], ["In", 0.2672, 0.7872, 0.4444], ["In", 0.4963, 0.9887, 0.4467], ["In", 0.7248, 0.2399, 0.4352], ["In", 0.4992, 0.5226, 0.4545], ["In", 0.7643, 0.7823, 0.4426], ["P", 0.1324, 0.3769, 0.4074], ["P", 0.3715, 0.1252, 0.4037], ["P", 0.1294, 0.885, 0.3984], ["P", 0.3736, 0.6318, 0.4038], ["P", 0.6194, 0.3952, 0.4003], ["P", 0.8828, 0.1288, 0.4016], ["P", 0.6274, 0.8854, 0.3974], ["P", 0.8849, 0.6315, 0.4059], ["In", 0.0056, 0.2559, 0.3578], ["In", 0.2562, 0.0077, 0.355], ["In", 0.0039, 0.7514, 0.3568], ["In", 0.2523, 0.5035, 0.3585], ["In", 0.5003, 0.2527, 0.3585], ["In", 0.757, 0.0085, 0.3553], ["In", 0.5019, 0.7493, 0.3571], ["In", 0.7556, 0.5069, 0.3575], ["P", 0.125, 0.125, 0.3118], ["P", 0.375, 0.375, 0.3118], ["P", 0.125, 0.625, 0.3118], ["P", 0.375, 0.875, 0.3118], ["P", 0.625, 0.125, 0.3118], ["P", 0.875, 0.375, 0.3118], ["P", 0.625, 0.625, 0.3118], ["P", 0.875, 0.875, 0.3118], ["In", 0.0, 0.0, 0.2673], ["In", 0.25, 0.25, 0.2673], ["In", 0.0, 0.5, 0.2673], ["In", 0.25, 0.75, 0.2673], ["In", 0.5, 0.0, 0.2673], ["In", 0.75, 0.25, 0.2673], ["In", 0.5, 0.5, 0.2673], ["In", 0.75, 0.75, 0.2673], ["P", 0.125, 0.375, 0.2227], ["P", 0.375, 0.125, 0.2227], ["P", 0.125, 0.875, 0.2227], ["P", 0.375, 0.625, 0.2227], ["P", 0.625, 0.375, 0.2227], ["P", 0.875, 0.125, 0.2227], ["P", 0.625, 0.875, 0.2227], ["P", 0.875, 0.625, 0.2227], ["In", 0.0, 0.25, 0.1782], ["In", 0.25, 0.0, 0.1782], ["In", 0.0, 0.75, 0.1782], ["In", 0.25, 0.5, 0.1782], ["In", 0.5, 0.25, 0.1782], ["In", 0.75, 0.0, 0.1782], ["In", 0.5, 0.75, 0.1782], ["In", 0.75, 0.5, 0.1782], ["P", 0.125, 0.125, 0.1336], ["P", 0.375, 0.375, 0.1336], ["P", 0.125, 0.625, 0.1336], ["P", 0.375, 0.875, 0.1336], ["P", 0.625, 0.125, 0.1336], ["P", 0.875, 0.375, 0.1336], ["P", 0.625, 0.625, 0.1336], ["P", 0.875, 0.875, 0.1336], ["In", 0.0019, 0.9978, 0.087], ["In", 0.2484, 0.2496, 0.0877], ["In", 0.0048, 0.4998, 0.0887], ["In", 0.2465, 0.754, 0.0879], ["In", 0.4955, 0.0067, 0.0883], ["In", 0.757, 0.2404, 0.0902], ["In", 0.4864, 0.5153, 0.0905], ["In", 0.7402, 0.7611, 0.0887], ["P", 0.1296, 0.3761, 0.0424], ["P", 0.374, 0.1291, 0.0391], ["P", 0.1251, 0.8735, 0.04], ["P", 0.3597, 0.6229, 0.0408], ["P", 0.6191, 0.3799, 0.054], ["P", 0.871, 0.1161, 0.0421], ["P", 0.6126, 0.8828, 0.0427], ["P", 0.8795, 0.6411, 0.0476], ["In", 0.9856, 0.2626, 0.0014], ["In", 0.2506, 0.9977, 0.9919], ["In", 0.0161, 0.7203, 0.9929], ["In", 0.2279, 0.5031, 0.9865], ["In", 0.4888, 0.2842, 0.0049], ["In", 0.7281, 0.004, 0.9904], ["In", 0.4652, 0.7704, 0.9994], ["In", 0.7703, 0.4832, 0.0186], ["N", 0.5477, 0.6152, 0.8297], ["O", 0.1691, 0.4235, 0.8207], ["Ta", 0.5349, 0.9724, 0.5699], ["Ta", 0.5303, 0.2453, 0.5034], ["Ta", 0.377, 0.7556, 0.5348], ["O", 0.5034, 0.082, 0.5309], ["O", 0.3638, 0.2545, 0.8203], ["Ta", 0.3196, 0.3404, 0.5656], ["O", 0.8426, 0.4793, 0.7638], ["Ta", 0.7522, 0.8774, 0.6244], ["O", 0.0053, 0.03, 0.9217], ["O", 0.0885, 0.8509, 0.7108], ["O", 0.4762, 0.304, 0.553], ["Ta", 0.8203, 0.978, 0.5267], ["O", 0.4022, 0.4181, 0.9726], ["N", 0.4532, 0.0011, 0.8718], ["O", 0.5079, 0.6226, 0.7422], ["O", 0.982, 0.2009, 0.8691], ["Ta", 0.4351, 0.5769, 0.6162], ["O", 0.8818, 0.5396, 0.6257], ["Ta", 0.2499, 0.4414, 0.77], ["O", 0.7482, 0.2112, 0.883], ["Ta", 0.0892, 0.1684, 0.9168], ["N", 0.5831, 0.5552, 0.5988], ["Ta", 0.0233, 0.8848, 0.8997], ["O", 0.4566, 0.0004, 0.7826], ["N", 0.4127, 0.7776, 0.8013], ["N", 0.3551, 0.8842, 0.9528], ["N", 0.1429, 0.0619, 0.575], ["O", 0.2806, 0.647, 0.9514], ["O", 0.1187, 0.9012, 0.4915], ["O", 0.9993, 0.6626, 0.759], ["O", 0.6693, 0.8756, 0.888], ["O", 0.0243, 0.4965, 0.888], ["O", 0.4037, 0.7625, 0.8864], ["O", 0.8603, 0.7917, 0.8048], ["N", 0.9496, 0.9535, 0.5633], ["O", 0.1295, 0.9561, 0.642], ["Ta", 0.6806, 0.509, 0.8638], ["N", 0.4339, 0.9694, 0.6195], ["Ta", 0.7545, 0.3472, 0.7621], ["O", 0.0634, 0.5472, 0.5029], ["O", 0.9706, 0.2547, 0.5487], ["N", 0.7187, 0.8517, 0.5023], ["Ta", 0.8286, 0.3028, 0.5283], ["N", 0.0912, 0.7979, 0.9418], ["O", 0.1666, 0.3036, 0.5782], ["Ta", 0.0055, 0.0298, 0.6181], ["O", 0.2729, 0.4666, 0.5322], ["O", 0.593, 0.1351, 0.4614], ["Ta", 0.8492, 0.6359, 0.7839], ["O", 0.1521, 0.1322, 0.969], ["O", 0.0483, 0.3849, 0.6643], ["O", 0.8843, 0.2858, 0.7228], ["O", 0.3661, 0.4917, 0.8676], ["Ta", 0.4679, 0.864, 0.6676], ["O", 0.5798, 0.7734, 0.9483], ["O", 0.4472, 0.7236, 0.648], ["N", 0.7457, 0.6265, 0.5385], ["O", 0.7161, 0.6785, 0.7599], ["O", 0.3233, 0.9004, 0.692], ["Ta", 0.365, 0.8741, 0.7568], ["O", 0.5486, 0.1651, 0.8303], ["O", 0.4444, 0.5075, 0.6718], ["O", 0.785, 0.4063, 0.5679], ["O", 0.6806, 0.6406, 0.8937], ["O", 0.2536, 0.7529, 0.7476], ["Ta", 0.4135, 0.4071, 0.9151], ["N", 0.2164, 0.6517, 0.8696], ["N", 0.3349, 0.6541, 0.576], ["Ta", 0.1184, 0.1927, 0.5386], ["O", 0.2592, 0.1017, 0.6696], ["O", 0.3142, 0.5674, 0.7963], ["Ta", 0.5663, 0.7162, 0.7866], ["Ta", 0.7924, 0.8829, 0.8439], ["O", 0.1905, 0.541, 0.7317], ["Ta", 0.754, 0.7598, 0.9254], ["Ta", 0.5554, 0.0031, 0.8261], ["Ta", 0.5224, 0.2945, 0.7942], ["O", 0.7923, 0.1462, 0.9579], ["N", 0.447, 0.3464, 0.4696], ["N", 0.8461, 0.3812, 0.9745], ["Ta", 0.508, 0.4802, 0.721], ["O", 0.3397, 0.1835, 0.5964], ["O", 0.557, 0.4515, 0.898], ["Ta", 0.5005, 0.902, 0.9214], ["O", 0.8914, 0.9609, 0.4773], ["Ta", 0.2471, 0.7628, 0.9162], ["Ta", 0.1782, 0.4966, 0.8723], ["Ta", 0.0277, 0.262, 0.7037], ["Ta", 0.382, 0.6524, 0.8416], ["O", 0.7644, 0.7265, 0.6135], ["Ta", 0.1166, 0.892, 0.5457], ["O", 0.3973, 0.8662, 0.4762], ["O", 0.2488, 0.6953, 0.4998], ["N", 0.2203, 0.1498, 0.8834], ["O", 0.8319, 0.2419, 0.7993], ["N", 0.5252, 0.8219, 0.55], ["Ta", 0.9405, 0.4917, 0.9388], ["O", 0.8485, 0.6268, 0.9447], ["O", 0.239, 0.4225, 0.9204], ["N", 0.877, 0.8027, 0.8879], ["O", 0.0837, 0.1436, 0.4858], ["O", 0.7821, 0.425, 0.8986], ["N", 0.698, 0.9676, 0.58], ["O", 0.6379, 0.8555, 0.8101], ["O", 0.3544, 0.4381, 0.6079], ["O", 0.6558, 0.4242, 0.7194], ["Ta", 0.2844, 0.0546, 0.6167], ["O", 0.9138, 0.9935, 0.848], ["O", 0.8088, 0.5752, 0.8332], ["O", 0.0794, 0.6431, 0.6709], ["N", 0.4102, 0.387, 0.7556], ["O", 0.6408, 0.6499, 0.4606], ["O", 0.1609, 0.8749, 0.8739], ["N", 0.6425, 0.3963, 0.8094], ["O", 0.6318, 0.8886, 0.6605], ["O", 0.0642, 0.1038, 0.7157], ["O", 0.5018, 0.8449, 0.7262], ["O", 0.0256, 0.306, 0.9392], ["O", 0.9954, 0.1661, 0.644], ["Ta", 0.1707, 0.9903, 0.7051], ["O", 0.7224, 0.0365, 0.8295], ["O", 0.265, 0.2391, 0.5145], ["Ta", 0.7417, 0.5628, 0.5888], ["O", 0.6176, 0.2346, 0.7558], ["O", 0.6032, 0.2924, 0.9563], ["Ta", 0.0305, 0.5227, 0.6381], ["O", 0.2418, 0.9864, 0.7559], ["O", 0.7918, 0.1386, 0.5254], ["O", 0.4749, 0.6409, 0.5069], ["O", 0.6735, 0.3128, 0.5008], ["O", 0.2794, 0.8871, 0.5556], ["Ta", 0.1716, 0.5929, 0.5391], ["Ta", 0.6325, 0.7147, 0.514], ["N", 0.0525, 0.5463, 0.9732], ["O", 0.1319, 0.3234, 0.7396], ["O", 0.573, 0.0075, 0.9522], ["O", 0.426, 0.2527, 0.905], ["Ta", 0.1203, 0.694, 0.7251], ["O", 0.8014, 0.8554, 0.9678], ["O", 0.1091, 0.5309, 0.5906], ["Ta", 0.8487, 0.1529, 0.8457], ["Ta", 0.7468, 0.283, 0.9369], ["Ta", 0.3679, 0.1553, 0.8649], ["O", 0.8849, 0.945, 0.6451], ["O", 0.0964, 0.7395, 0.5581], ["O", 0.8815, 0.3665, 0.4804]]}, "structure_after_r2scan": {"lattice_angstrom": [[11.81, 0.0, 0.0], [0.0, 11.81, 0.0], [0.0, 0.0, 33.142]], "sites_fractional": [["In", 0.0124, 0.9997, 0.4483], ["In", 0.2794, 0.2693, 0.4486], ["In", 0.9798, 0.4734, 0.4516], ["In", 0.2525, 0.7737, 0.444], ["In", 0.4917, 0.9782, 0.4535], ["In", 0.7342, 0.2417, 0.4348], ["In", 0.4991, 0.5063, 0.4508], ["In", 0.7568, 0.7641, 0.4478], ["P", 0.1273, 0.3728, 0.4065], ["P", 0.3713, 0.1133, 0.4051], ["P", 0.1219, 0.8797, 0.3984], ["P", 0.3698, 0.6252, 0.4038], ["P", 0.6205, 0.388, 0.3985], ["P", 0.8805, 0.1211, 0.4009], ["P", 0.6222, 0.8742, 0.4026], ["P", 0.8805, 0.6246, 0.4071], ["In", 0.0024, 0.2506, 0.3575], ["In", 0.2518, 0.0031, 0.3556], ["In", 0.9981, 0.7457, 0.3569], ["In", 0.2488, 0.5, 0.358], ["In", 0.4967, 0.2456, 0.3589], ["In", 0.7481, 0.9995, 0.3573], ["In", 0.4985, 0.7464, 0.358], ["In", 0.754, 0.5054, 0.357], ["P", 0.125, 0.125, 0.3118], ["P", 0.375, 0.375, 0.3118], ["P", 0.125, 0.625, 0.3118], ["P", 0.375, 0.875, 0.3118], ["P", 0.625, 0.125, 0.3118], ["P", 0.875, 0.375, 0.3118], ["P", 0.625, 0.625, 0.3118], ["P", 0.875, 0.875, 0.3118], ["In", 0.0, 0.0, 0.2673], ["In", 0.25, 0.25, 0.2673], ["In", 0.0, 0.5, 0.2673], ["In", 0.25, 0.75, 0.2673], ["In", 0.5, 0.0, 0.2673], ["In", 0.75, 0.25, 0.2673], ["In", 0.5, 0.5, 0.2673], ["In", 0.75, 0.75, 0.2673], ["P", 0.125, 0.375, 0.2227], ["P", 0.375, 0.125, 0.2227], ["P", 0.125, 0.875, 0.2227], ["P", 0.375, 0.625, 0.2227], ["P", 0.625, 0.375, 0.2227], ["P", 0.875, 0.125, 0.2227], ["P", 0.625, 0.875, 0.2227], ["P", 0.875, 0.625, 0.2227], ["In", 0.0, 0.25, 0.1782], ["In", 0.25, 0.0, 0.1782], ["In", 0.0, 0.75, 0.1782], ["In", 0.25, 0.5, 0.1782], ["In", 0.5, 0.25, 0.1782], ["In", 0.75, 0.0, 0.1782], ["In", 0.5, 0.75, 0.1782], ["In", 0.75, 0.5, 0.1782], ["P", 0.125, 0.125, 0.1336], ["P", 0.375, 0.375, 0.1336], ["P", 0.125, 0.625, 0.1336], ["P", 0.375, 0.875, 0.1336], ["P", 0.625, 0.125, 0.1336], ["P", 0.875, 0.375, 0.1336], ["P", 0.625, 0.625, 0.1336], ["P", 0.875, 0.875, 0.1336], ["In", 0.0043, 0.9949, 0.0864], ["In", 0.2518, 0.2449, 0.0873], ["In", 0.0075, 0.4958, 0.0882], ["In", 0.2494, 0.7503, 0.0868], ["In", 0.499, 0.0024, 0.0883], ["In", 0.7572, 0.2405, 0.0894], ["In", 0.489, 0.5121, 0.0898], ["In", 0.7436, 0.7568, 0.0885], ["P", 0.1295, 0.3671, 0.0414], ["P", 0.3758, 0.1202, 0.0388], ["P", 0.1255, 0.867, 0.0383], ["P", 0.3581, 0.6132, 0.0392], ["P", 0.6226, 0.3806, 0.0514], ["P", 0.8674, 0.1083, 0.0417], ["P", 0.6132, 0.8746, 0.0423], ["P", 0.8815, 0.6345, 0.0465], ["In", 0.9799, 0.2552, 0.0014], ["In", 0.2588, 0.9828, 0.9904], ["In", 0.0195, 0.708, 0.9919], ["In", 0.2287, 0.4861, 0.9841], ["In", 0.4935, 0.2732, 0.0052], ["In", 0.7294, 0.9876, 0.9888], ["In", 0.468, 0.7594, 0.999], ["In", 0.7714, 0.4833, 0.0125], ["N", 0.5528, 0.5949, 0.8281], ["O", 0.173, 0.4026, 0.8182], ["Ta", 0.5247, 0.9557, 0.5649], ["Ta", 0.5292, 0.23, 0.4979], ["Ta", 0.3749, 0.735, 0.5297], ["O", 0.4977, 0.0486, 0.5177], ["O", 0.3695, 0.2511, 0.8185], ["Ta", 0.3193, 0.3156, 0.5595], ["O", 0.8476, 0.4568, 0.7642], ["Ta", 0.7493, 0.8613, 0.6196], ["O", 0.0172, 0.0139, 0.9221], ["O", 0.0925, 0.8251, 0.7091], ["O", 0.4739, 0.2601, 0.5502], ["Ta", 0.8066, 0.957, 0.527], ["O", 0.4057, 0.4016, 0.9702], ["N", 0.4555, 0.9811, 0.8696], ["O", 0.5176, 0.5956, 0.7391], ["O", 0.9798, 0.1816, 0.8698], ["Ta", 0.4437, 0.5622, 0.6071], ["O", 0.8798, 0.5191, 0.6245], ["Ta", 0.2597, 0.416, 0.7677], ["O", 0.7447, 0.1926, 0.8813], ["Ta", 0.0974, 0.1544, 0.915], ["N", 0.5856, 0.5723, 0.5785], ["Ta", 0.0229, 0.8702, 0.8978], ["O", 0.4581, 0.973, 0.7798], ["N", 0.4203, 0.7526, 0.7978], ["N", 0.3572, 0.8647, 0.9512], ["N", 0.1148, 0.0443, 0.573], ["O", 0.2765, 0.6271, 0.9477], ["O", 0.1033, 0.8814, 0.4929], ["O", 0.0063, 0.6395, 0.7599], ["O", 0.6673, 0.8476, 0.8863], ["O", 0.0338, 0.4774, 0.8872], ["O", 0.4053, 0.7446, 0.8845], ["O", 0.8649, 0.7704, 0.805], ["N", 0.93, 0.925, 0.5636], ["O", 0.1132, 0.926, 0.6385], ["Ta", 0.6821, 0.4869, 0.8629], ["N", 0.4334, 0.9462, 0.616], ["Ta", 0.7606, 0.3241, 0.7603], ["O", 0.0558, 0.5256, 0.5041], ["O", 0.969, 0.2597, 0.549], ["N", 0.71, 0.8196, 0.5085], ["Ta", 0.8218, 0.2864, 0.5277], ["N", 0.0919, 0.7798, 0.9395], ["O", 0.175, 0.2813, 0.58], ["Ta", 0.9957, 0.0138, 0.6184], ["O", 0.2662, 0.4457, 0.5296], ["O", 0.6006, 0.1311, 0.4562], ["Ta", 0.8544, 0.6145, 0.7835], ["O", 0.1748, 0.1187, 0.9635], ["O", 0.0475, 0.3631, 0.6642], ["O", 0.89, 0.2613, 0.7232], ["O", 0.3691, 0.4766, 0.868], ["Ta", 0.4684, 0.841, 0.6622], ["O", 0.5806, 0.7529, 0.9476], ["O", 0.4499, 0.7001, 0.6423], ["N", 0.7774, 0.6022, 0.5351], ["O", 0.7244, 0.6582, 0.7578], ["O", 0.3235, 0.8697, 0.688], ["Ta", 0.3701, 0.8499, 0.752], ["O", 0.5437, 0.1409, 0.8248], ["O", 0.4767, 0.4882, 0.6619], ["O", 0.7722, 0.3822, 0.5691], ["O", 0.6778, 0.6132, 0.8951], ["O", 0.2579, 0.7278, 0.7464], ["Ta", 0.4138, 0.3819, 0.9133], ["N", 0.2204, 0.635, 0.8653], ["N", 0.3281, 0.6347, 0.5731], ["Ta", 0.1062, 0.1799, 0.5387], ["O", 0.2553, 0.0643, 0.661], ["O", 0.3257, 0.539, 0.795], ["Ta", 0.5726, 0.6913, 0.7841], ["Ta", 0.7929, 0.8603, 0.8433], ["O", 0.1988, 0.5167, 0.7305], ["Ta", 0.7532, 0.7369, 0.9258], ["Ta", 0.5565, 0.9793, 0.8237], ["Ta", 0.5259, 0.2782, 0.7908], ["O", 0.7973, 0.1276, 0.9558], ["N", 0.4393, 0.3357, 0.469], ["N", 0.8463, 0.3647, 0.9733], ["Ta", 0.5208, 0.4578, 0.7143], ["O", 0.3297, 0.1383, 0.5834], ["O", 0.5596, 0.4162, 0.8934], ["Ta", 0.5024, 0.8824, 0.9191], ["O", 0.8677, 0.9327, 0.4751], ["Ta", 0.2463, 0.7446, 0.9133], ["Ta", 0.1863, 0.4771, 0.8689], ["Ta", 0.0327, 0.2382, 0.7029], ["Ta", 0.3858, 0.6354, 0.8394], ["O", 0.7648, 0.7103, 0.6091], ["Ta", 0.0978, 0.8702, 0.5468], ["O", 0.3784, 0.8504, 0.4791], ["O", 0.2366, 0.6801, 0.4993], ["N", 0.2212, 0.1349, 0.8771], ["O", 0.8338, 0.2186, 0.7987], ["N", 0.5155, 0.8043, 0.5497], ["Ta", 0.9465, 0.472, 0.9368], ["O", 0.845, 0.6034, 0.9452], ["O", 0.2405, 0.3956, 0.9174], ["N", 0.8751, 0.7832, 0.8884], ["O", 0.0581, 0.1218, 0.4892], ["O", 0.7873, 0.4043, 0.8971], ["N", 0.6853, 0.9561, 0.5766], ["O", 0.6424, 0.8328, 0.8081], ["O", 0.3775, 0.4165, 0.5986], ["O", 0.6685, 0.4029, 0.7161], ["Ta", 0.2744, 0.0145, 0.607], ["O", 0.9145, 0.9719, 0.8498], ["O", 0.8104, 0.5569, 0.8329], ["O", 0.0783, 0.6165, 0.6711], ["N", 0.4195, 0.3657, 0.7489], ["O", 0.6421, 0.6191, 0.4661], ["O", 0.1586, 0.8556, 0.8715], ["N", 0.6474, 0.3755, 0.8073], ["O", 0.6315, 0.8671, 0.6565], ["O", 0.0722, 0.0797, 0.7139], ["O", 0.5047, 0.822, 0.7215], ["O", 0.0283, 0.2893, 0.9393], ["O", 0.9935, 0.1483, 0.6456], ["Ta", 0.1742, 0.9641, 0.7005], ["O", 0.7226, 0.0141, 0.8302], ["O", 0.2474, 0.225, 0.5103], ["Ta", 0.749, 0.5453, 0.5844], ["O", 0.6241, 0.2167, 0.7531], ["O", 0.6067, 0.2702, 0.9566], ["Ta", 0.0287, 0.4993, 0.6373], ["O", 0.249, 0.9628, 0.7508], ["O", 0.7914, 0.1241, 0.5257], ["O", 0.4673, 0.6247, 0.5049], ["O", 0.6673, 0.3057, 0.5007], ["O", 0.2595, 0.881, 0.5629], ["Ta", 0.1665, 0.5729, 0.5393], ["Ta", 0.6345, 0.6764, 0.5204], ["N", 0.0522, 0.5323, 0.9723], ["O", 0.1401, 0.2985, 0.7379], ["O", 0.5754, 0.9867, 0.9501], ["O", 0.4226, 0.2259, 0.9041], ["Ta", 0.1237, 0.6695, 0.7244], ["O", 0.7998, 0.8336, 0.968], ["O", 0.1114, 0.5083, 0.5907], ["Ta", 0.8486, 0.1324, 0.8455], ["Ta", 0.7483, 0.2637, 0.9353], ["Ta", 0.37, 0.1381, 0.8604], ["O", 0.8712, 0.9348, 0.6447], ["O", 0.087, 0.7172, 0.5589], ["O", 0.8718, 0.3457, 0.4775]]}, "definitions": "The barrier for holes is the channel's valence edge less the insulator's, and that for electrons is the insulator's conduction edge less the channel's. By our own rule, the glass's valence edge passes over one filled level for every 20 anions, which in oxides usually puts it 0.2 to 0.7 eV under the highest, and with nitrogen can put it further. Its conduction edge passes over up to as many empty levels that are spread over fewer than ten atoms.", "run_times": ["r²SCAN and HSE06 on the channel's crystal in our DFT code (8 atoms): 28 s on 16 vCPUs (AMD EPYC).", "melt, quench and vibrations of the glass with PET-MAD, 6 runs (98 atoms): 875 to 1,927 s each on 4 vCPUs (AMD EPYC, Intel Xeon).", "r²SCAN relaxation of the glass in our DFT code, 6 runs (98 atoms): 231 to 606 s each on 16 vCPUs (AMD EPYC, Intel Xeon).", "levels of the glass in our DFT code, once with HSE06 and twice with dielectric-dependent PBE0, 6 runs (98 atoms): 158 to 317 s each on 16 vCPUs (AMD EPYC).", "melt and quench of the insulator on the channel with PET-MAD, 10 runs (236 atoms): 604 to 1,656 s each on 16 vCPUs (AMD EPYC, Intel Xeon).", "r²SCAN relaxation of the stack in our DFT code, 10 runs (236 atoms): 250 to 514 s each on 16 vCPUs (AMD EPYC, Intel Xeon)."]}